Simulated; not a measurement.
{"formula": "La2Au2Sn", "space_group": "Immm", "property": "band gap", "method": {"name": "HSE06, without phonons or spin–orbit coupling", "program": "dft", "known_error": "In our tests HSE06 closed several narrow gaps, of up to 0.3 eV, and an optical one of 0.75 eV. A zero can also be false where the real crystal has a lower symmetry."}, "structure": {"cell": {"a": 4.561, "b": 6.563, "c": 8.839}, "sites": [["La", "4i", 0, 0, 0.2942], ["Au", "4g", 0, 0.2858, 0], ["Sn", "2b", 0, 0.5, 0.5]], "relaxed_in": "r²SCAN", "starting_structure": "a calculated one from the Alexandria database"}, "values": {"band_gap_eV": 0.0, "band_gap_with_spin_orbit_eV": null}, "ground_state": {"method": "r²SCAN", "program": "dft", "energy_above_hull_meV_per_atom": 52, "band_gap_eV": 0.0, "band_gap_with_spin_orbit_eV": 0.0, "magnetic_order": "none"}, "notes_on_the_results": {"notes": ["HSE06 with spin–orbit coupling wasn't run, since so plain a metal would have no gap with it either.", "The remaining notes are on the crystal's structure and ground state.", "Another structure of this formula, one built by analogy in space group P4/mbm, lies 44 meV per atom below the crystal."]}, "run_times": {"this_property": ["HSE06 single point with band energies (5 atoms, 135 k-points, bands at 11 k-points): 34 s on 16 vCPUs (Intel Xeon)."]}}